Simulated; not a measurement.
{"formula": "Sc(NH3)Br3", "space_group": "P-1", "property": "lattice thermal conductivity", "of": {"temperature_K": 600}, "method": {"name": "the phonons' Boltzmann equation with three-phonon, four-phonon and isotope scattering, and wave-like tunnelling between branches, on forces from r²SCAN+rVV10", "program": "The DFT code, phono3py 4.13 and FourPhonon 1.3, with our own scripts for the force constants", "known_error": "In our tests near 300 K, some in PBEsol, crystals that were too anharmonic for this method or had imaginary modes came out at 0.3 to 4 times the measured value."}, "notes": ["An element's sites are numbered in the order in which the structure lists them.", "Wavevectors q are in the reciprocal axes of the conventional cell.", "The remaining notes are on the crystal's structure and ground state.", "The gap in r²SCAN+rVV10 is typically 20 to 30% too narrow, by our tests."], "caution": "Some of these results are doubtful; see the notes after them.", "values": {"conductivity_W_per_m_K": null}, "structure": {"cell": {"a": 7.326, "b": 9.465, "c": 9.513, "alpha": 73.16, "beta": 77.44, "gamma": 79.06}, "sites": [["Sc", "2i", 0.0772, 0.1958, 0.4417], ["Sc", "2i", 0.4002, 0.3083, 0.0535], ["N", "2i", 0.2627, 0.2912, 0.5396], ["N", "2i", 0.3142, 0.794, 0.0412], ["H", "2i", 0.2057, 0.7702, 0.0044], ["H", "2i", 0.2331, 0.2671, 0.6535], ["H", "2i", 0.2498, 0.405, 0.5028], ["H", "2i", 0.2863, 0.7586, 0.1551], ["H", "2i", 0.3012, 0.9078, 0.0158], ["H", "2i", 0.4026, 0.254, 0.5135], ["Br", "2i", 0.0853, 0.4276, 0.2049], ["Br", "2i", 0.0973, 0.9586, 0.6728], ["Br", "2i", 0.2295, 0.6797, 0.4334], ["Br", "2i", 0.2245, 0.1845, 0.928], ["Br", "2i", 0.4051, 0.0799, 0.2937], ["Br", "2i", 0.4108, 0.5487, 0.8262]], "relaxed_in": "r²SCAN+rVV10", "starting_structure": "a measured one from the Crystallography Open Database"}, "ground_state": {"method": "r²SCAN+rVV10", "program": "dft", "energy_above_hull_meV_per_atom": 0, "magnetic_order": "none"}, "notes_on_the_results": {"notes": ["The conductivity isn't settled, since at 600 K the calculated widths of its phonons are on average 95.3% of their frequencies, counting none as over 100%, and we trust this perturbation theory only up to 8%. Without four-phonon scattering, whose calculated rates are unsure once they are so high, the mean width would be 8.6%. The fitted force constants give no imaginary phonon.", "Much of the heat would pass by tunnelling between modes, which this method overestimates in a crystal of weakly bound layers, chains or molecules. The solution itself came to 0.91 W/(m K), as a mean over directions. That and the figures below may be far off, and count as no values. In our tests, crystals that were too anharmonic mostly came out at 0.4 to 0.9 times their measured conductivities, but CuI at 4 times. The force constants were fitted to the forces in 142 randomly displaced supercells, with Born charges found by perturbation theory with r²SCAN.", "By direction, the solution came to 1.02 W/(m K) along a, 0.83 along b and 0.85 along c, and its principal values are 0.81, 0.89 and 1.04. The lowest lies 25° from b. The lowest isn't settled, since much of it is tunnelling between modes, which this method overestimates across weakly bound layers or chains. The middle principal value, 0.89, may be too high, since 99% of it is tunnelling between modes, which this method overestimates across weakly bound chains or molecules.", "The heat capacity is 1.69 MJ/(m³ K). In displacements as large as classical thermal motion's, the cubic forces are 26% of the harmonic ones. The strongest bonds set that figure, which says little of a loosely held atom. Over all the modes, most of which carry little heat, the phonons' widths are on average 95.3% of their frequencies, and would be 8.6% without four-phonon scattering. Four-phonon collisions make 95% of the scattering of those that carry the heat.", "Half of the heat is carried by phonons below 22 cm⁻¹, and nine tenths below 100, in a spectrum that reaches 3493 and whose widest gap runs from 1628 to 3338. Half is carried by free paths of over 0.11 nm, in modes that hold 0.60% of the heat capacity. Half is carried by phonons that are faster than 1.3 km/s, and half by those that live longer than 0.08 ps. These medians follow whichever modes still carry the heat, so more scattering can raise them.", "By frequency, in steps of 50 cm⁻¹ from zero, the shares of the heat are 80, 10, 0, 0, 2 and 7%, with 1% above 300. By branch, counted from the lowest at each wavevector, the first 6 carry 31, 23, 9, 6, 4 and 3%, and the other 90 together 25%.", "These are the 8 modes with the largest shares of the heat on this mesh of 175 wavevectors, each with its number of equivalent wavevectors, its frequency, speed and lifetime, and their joint share: branch 1 at q = (0, 1/5, 0), ×2, 8 cm⁻¹, 1.4 km/s, 1.2 ps, 9.2%; branch 1 at q = (0, 0, 1/5), ×2, 7 cm⁻¹, 1.2 km/s, 0.94 ps, 5.3%; branch 2 at q = (1/7, 0, 1/5), ×2, 15 cm⁻¹, 1.9 km/s, 0.19 ps, 2.5%; branch 2 at q = (0, 0, 1/5), ×2, 12 cm⁻¹, 1.4 km/s, 0.31 ps, 2.4%; branch 2 at q = (1/7, 0, 0), ×2, 11 cm⁻¹, 1.9 km/s, 0.19 ps, 2.4%; branch 1 at q = (1/7, 0, 1/5), ×2, 7 cm⁻¹, 0.99 km/s, 0.66 ps, 2.2%; branch 2 at q = (1/7, 1/5, 0), ×2, 16 cm⁻¹, 1.8 km/s, 0.18 ps, 1.9%; branch 2 at q = (1/7, 1/5, 1/5), ×2, 17 cm⁻¹, 1.6 km/s, 0.17 ps, 1.7%. The modes nearest Γ also stand for the longer waves that the mesh misses, so their shares, and those of the lowest frequencies, depend on the mesh. The four-phonon rates are sampled at random, so the lifetime and share of a mode that is scattered mostly that way can be far off.", "It would be 25% higher without four-phonon scattering, the same with one isotope of each element, and the same by relaxation times, which treat every collision as resisting the flow. Tunnelling between modes gives 100% of it, or 0.91 W/(m K), which is left out of the shares of the heat above. In grains of 100 nm, whose walls scatter every phonon, it is 0.91 W/(m K), or 100% as much. That includes 0.91 W/(m K) of tunnelling, which was calculated again with the walls' scattering added to the modes' widths. Of the heat in those grains, tunnelling aside, half is carried below 22 cm⁻¹ and nine tenths below 101, and the lowest three branches carry 62%. Tunnelling isn't calculated again for the mean values without four-phonon scattering and with one isotope of each element, but is held at 0.91 W/(m K).", "By the fitted force constants, the lowest optical mode at Γ is 24 cm⁻¹, with 86% of its kinetic energy on Br (31% on Br5 and 23% on Br3); and the lowest mode of the waves that double the cell, at q = (0, 0, 1/2), is 16 cm⁻¹, with 80% of its kinetic energy on Br (23% on Br6 and 16% on Br4) and 12% on Sc (10% on Sc2). Under 40 cm⁻¹ the fit can be off by tens of cm⁻¹, and can hide a weak instability. A mode can be low because its atoms are heavy, so these shares needn't show which atom is held most loosely.", "At 600 K its phonons are strongly damped. Heat then also shifts their frequencies, which is left out, and can change the value by a third or more. The widths and the four-phonon share may be too high, and the conductivity too low, since the crystal has stiff bonds, with phonons up to 3493 cm⁻¹, and where such bonds swing, as in a molecular ion, this method can overstate four-phonon scattering. Hydrogen's zero-point motion is large, and its effect on the force constants is left out. In our test, r²SCAN gave LiH 1.5 times its measured conductivity, and NaH 3 times a pressed pellet's.", "In its harmonic spectrum, by frozen waves, a mode at Γ or on the zone's boundary is too soft, beside the calculation's noise, to be sure of its frequency or that it's real."]}, "run_times": {"this_property": ["Drawing of randomly displaced supercells: 9 s on 4 vCPUs (Intel Xeon).", "r²SCAN+rVV10 single point, 146 runs: from 7 s (96 atoms, 2 k-points) to 50 s (160 atoms, 4 k-points) on 16 vCPUs, summing to 41 min.", "r²SCAN DFPT permittivity and Born charges with their ground state (32 atoms, 18 k-points, further k-points of its own for the field's response): 40 s on 16 vCPUs (Intel Xeon).", "phono3py and FourPhonon, phonon Boltzmann transport with three-phonon scattering and randomly sampled four-phonon processes, after a fit of force constants to given forces (32 atoms, 175 three-phonon q-points): 29 min on 32 vCPUs (AMD EPYC).", "Together these used 26 vCPU-hours."]}}